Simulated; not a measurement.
{"property": "capture of carriers at a defect's level", "host": "α-Al₂O₃", "formula": "Al2O3", "space_group": "R-3c", "defect": "an interstitial C", "symbol": "C_i", "level": "(0/-1)", "series": ["Capture at the levels of C_i in α-Al₂O₃", "Capture at the (0/-1) level of C_i in α-Al₂O₃, alone and with a neighbouring defect", "Capture at the (0/-1) level of interstitials in α-Al₂O₃", "Capture at the (0/-1) level of interstitial C, in several hosts"], "method": "Every value is calculated by DFT, and not measured, in our plane-wave PAW DFT code. Each is under its method's name: the screened hybrid HSE06; DD-r²SCAN, which is r²SCAN with a share of 1/ε∞ = 0.322 of unscreened exact exchange; the middle-range hybrid HISS; or plain r²SCAN, whose gap is too narrow. The cell has 190 sites, on r²SCAN's lattice, with one mean-value k-point and smooth cutoffs centred on 510 eV (HSE06 and HISS) and 540 eV (DD-r²SCAN and r²SCAN). Each charge's start came from a search of many sites, shapes and spins in r²SCAN and HSE06. HSE06 relaxed those starts. To find two states that a downhill path joins, one charge's structure is then given the other charge and relaxed. Each method relaxed both states at those spins, and followed each along the line through the minima, with closed shells kept unpolarised. Lower electronic states were searched for at both minima's structures, and not at the other points. The points take a looser SCF tolerance than the default, which moved a test's energy by under 0.2 meV. Where the carrier leaves its orbital on the defect, the difference of the two curves is extended as a straight line. Levels have Kumagai and Oba's correction (Phys. Rev. B 89, 195205), and count from that method's own band edges. The ions beyond the cell are added, as a second vibration that a point charge displaces, to the relaxation energies, Huang–Rhys factors, light, barriers and cross-sections. Cross-sections follow Alkauskas, Yan and Van de Walle (Phys. Rev. B 90, 075202), on each method's anharmonic curves. All take HSE06's electron–phonon coupling with the bands within 26 meV of the edge, uncorrected for the cell's charge, and a point charge's Sommerfeld factor at HSE06's harmonic mean mass. That analysis is by our own code. There is no spin–orbit coupling, dispersion term, vibrational entropy or narrowing of the gap by vibrations.", "lab_check": {"result": "This kind missed most of the marks that were set before it was compared with measurements. Only its levels passed. The figures are HSE06's, mostly for Si, Ge and GaN, and no gate oxide or silicon nitride was checked.", "levels": "Passed in HSE06 and DD-r²SCAN, and missed in the other two. 55 of 57 were found, and missed by 0.13 eV on average (10% of the gap), and by up to 0.67. DD-r²SCAN's missed by 0.13, HISS's by 0.18 and r²SCAN's by 0.28. Differences within a host missed by 0.14 eV, which is 90% of their mean size, though those over 0.2 eV had the right sign in 93% of pairs. The only three in oxides (Ga₂O₃ and ZnO) were all about 0.4 eV too shallow (34 to 71% of their depth). HSE06's gaps of GaN and AlN are 8% too narrow, and the other hybrids' 5 to 16% too wide. Oxides' gaps may be further off.", "relaxation_energies": "Missed. 20 were too large by 0.17 eV on average (53% of the measured mean), as an offset and not a factor, and the other hybrids' were larger still. In GaN about 0.07 eV of that comes from how the measured ones are defined. Changes within a host were good to 28%, and those over 0.1 eV had the right sign in 96% of pairs. Ten phonon energies were 37% too low, largely as they leave out the ions beyond the cell.", "light": "Missed. All 16 energies were too low, by 0.45 eV on average (17%; DD-r²SCAN's missed by 12% and HISS's by 11%) and by up to 1.3 in ZnO, though changes over 0.2 eV within a host all had the right sign. Ten widths in GaN were within 11% on average, but their order was unreliable.", "cross_sections": "Missed badly. 30 of 44 got a value. The 16 that release under three times their relaxation energy were off by a median factor of 10, and by up to 10⁵. The other 14 were off by a median factor of about 6,000, and by up to 10¹⁰ or more, nearly all too low, as were all 7 at attractive centres.", "barriers": "Missed. The cross-sections' own had a value for only 11, which missed by 0.02 eV on average, or as much as their size. Of the 16 classical barriers on the curves, 8 were under 0.1 eV, and the rest were 0.12 to 2.3 eV. So a high barrier or a small cross-section here doesn't show that the real capture is slow."}, "known_error": "A random sample, of 69 levels of 25 defects, was repeated in HSE06 in a cell about twice as large, at one k-point. In gaps over 2 eV the levels moved by 0.3% of the gap on average, the relaxation energies by 1.5% of their mean and the barriers by 5% of theirs. In narrower gaps those were 1.3%, 7% and 27%, the last mostly in a few cases. Cross-sections typically moved under twofold, but at worst by over 10⁵ (in Ge). By the later, fuller set of those repeats, about one in nine distances between the minima, and one in seven Huang–Rhys factors, moved by 10% or more. Searching 26 crossings in all coordinates changed their barriers by about 20% of their mean, and lowered 5 by over 0.1 eV. In a small cell, VASP's HSE06 repeated 172 sums of the two relaxation energies to 0.3% of their mean in the wider gaps, and to 0.5% in the narrower. In one more it ended in another electronic state, and was 55% higher. A barrier that rests on an extended curve is rough. Searching 47 defects again, with three times the random moves, found a state that was over 0.1 eV lower at 5 of their 154 stable charges (3%), all in oxides.", "definitions": "Q is the mass-weighted distance along the straight line from the higher charge's minimum (x = 0) to the lower's (x = 1). A charge's relaxation energy is its energy at the other's structure above its own minimum. Its phonon energy is from the cell's curvature along Q about that minimum, and its Huang–Rhys factor counts the phonons in its relaxation. A barrier on the curves is the least classical energy at which the two states meet, with the carrier at its band's edge. Tunnelling or a crossing off the line can make a real activation energy far lower, and a repulsive centre's field adds to it. Marcus's is (released − λ)²/4λ, for the mean relaxation energy λ, where the two are within twofold. A capture is inverted if it releases more than the final charge's relaxation energy. Light's energies are vertical ones, between the level and that band's edge. They're given where they lie in the gap and both charges keep the carrier on the defect, and don't show that it glows. A width is at half height, for a Gaussian. It takes one vibration along the line for all those in the cell, and so is narrower than they would give wherever soft and stiff ones both take part. A cross-section is for direct capture by many phonons alone, into one final structure, and is the coefficient over √(3kT/m), with the density-of-states mass. It leaves out capture through excited or hydrogen-like states, other vibrations, Auger capture and light, so a real one can be far larger. The carrier is taken to be in its band, though many oxides trap holes by themselves. A host's atom between the sites, with an empty site beside it, has sometimes just swung aside by about 1 Å, with its bonds whole. A small v is a vacancy.", "notes_with_values_in_HSE06_unless_they_name_another_method": ["Some of these results are doubtful; see the notes after them."], "band_gap_eV": {"HSE06": 8.11, "DD-r²SCAN": 10.15, "HISS": 9.45, "r²SCAN": 7.15}, "level_above_valence_band_eV": {"HSE06": 4.88, "DD-r²SCAN": 5.89, "HISS": 5.54, "r²SCAN": 4.03}, "distance_between_the_minima_u½Å": {"HSE06": 2.32, "DD-r²SCAN": 2.07, "HISS": 2.14, "r²SCAN": 2.34}, "longest_move_of_an_atom_Å": {"HSE06": 0.31, "DD-r²SCAN": 0.25, "HISS": 0.26, "r²SCAN": 0.32}, "part_of_each_relaxation_energy_from_ions_beyond_the_cell_eV": 0.39, "states": [{"charge": 0, "net_spin_μB": 0, "structure_in_HSE06": "One C lies 0.44 Å from a 4-fold site of O, with 1 O at 1.29 Å and 2 Al at 1.91 to 1.97 Å. Of the host's other atoms, these have drawn apart: Al–O from 1.86 to 2.45 Å and O–Al from 1.97 to 2.67 Å.", "relaxation_energy_eV": {"HSE06": 1.77, "DD-r²SCAN": 1.83, "HISS": 1.86, "r²SCAN": 1.7}, "phonon_energy_meV": {"HSE06": 47, "DD-r²SCAN": 53, "HISS": 52, "r²SCAN": 47}, "Huang_Rhys_factor": {"HSE06": 33.0, "DD-r²SCAN": 31.0, "HISS": 32.0, "r²SCAN": 32.0}}, {"charge": -1, "net_spin_μB": 1, "structure_in_HSE06": "One O lies between the sites, with 1 C at 1.37 Å, 1 Al at 1.72 Å and 1 O at 2.25 Å. One C lies on a 4-fold site of O, with 1 O at 1.37 Å and 4 Al at 1.88 to 2.24 Å. Those two atoms are 1.37 Å apart.", "relaxation_energy_eV": {"HSE06": 1.74, "DD-r²SCAN": 1.81, "HISS": 1.82, "r²SCAN": 1.68}, "phonon_energy_meV": {"HSE06": 48, "DD-r²SCAN": 55, "HISS": 55, "r²SCAN": 46}, "Huang_Rhys_factor": {"HSE06": 31.0, "DD-r²SCAN": 29.0, "HISS": 30.0, "r²SCAN": 32.0}}], "electron_capture": {"reaction": "C_i(0) + e⁻ → C_i(-1)", "centre": "neutral", "energy_released_eV": {"HSE06": 3.23, "DD-r²SCAN": 4.26, "HISS": 3.9, "r²SCAN": 3.12}, "barrier_on_the_curves_eV": {"HSE06": 0.44, "DD-r²SCAN": 1.14, "HISS": 0.84, "r²SCAN": 0.4}, "Marcus's_barrier_eV": {"HSE06": 0.31, "DD-r²SCAN": 0.82, "HISS": 0.58, "r²SCAN": 0.3}, "emitted_light_eV": {"HSE06": 1.49, "DD-r²SCAN": 2.45, "HISS": 2.08, "r²SCAN": 1.44}, "its_width_at_0_K_eV": {"HSE06": 0.72, "DD-r²SCAN": 0.77, "HISS": 0.76, "r²SCAN": 0.72}, "absorbed_light_that_frees_the_carrier_eV": {"HSE06": 5.01, "DD-r²SCAN": 6.09, "HISS": 5.76, "r²SCAN": 4.82}, "doubts_on_the_cross_section": "With the coupling at C_i(0) instead, HSE06 gives 1.3e-19 cm².", "direct_multiphonon_cross_section_at_300_K_cm²": {"HSE06": 1.9e-18, "DD-r²SCAN": 7.1e-23, "HISS": 4.7e-21, "r²SCAN": 3.4e-18}, "its_range_among_the_hybrids_in_decades": 4.4, "in_HSE06": {"coupling_eV_per_u½Å": 0.032, "coupling_taken_at": "C_i(-1)", "Sommerfeld_factor_at_300_K": 1.0, "coefficient_at_300_K_cm³_per_s": 3.6e-11, "cross_section_cm²": {"150 K": 1.1e-18, "450 K": 4.4e-18}, "its_activation_energy_near_300_K_eV": 0.04}}, "hole_capture": {"reaction": "C_i(-1) + h⁺ → C_i(0)", "centre": "attractive", "energy_released_eV": {"HSE06": 4.88, "DD-r²SCAN": 5.89, "HISS": 5.54, "r²SCAN": 4.03}, "barrier_rests_on_an_extended_curve_in": "DD-r²SCAN, HISS and r²SCAN", "barrier_on_the_curves_eV": {"HSE06": 1.96, "DD-r²SCAN": "over 2.5", "HISS": "over 2.5", "r²SCAN": 1.12}, "Marcus's_barrier_eV": {"HSE06": 1.39, "DD-r²SCAN": 2.28, "HISS": 1.86, "r²SCAN": 0.81}, "emitted_light_eV": {"HSE06": 3.11, "DD-r²SCAN": 4.06, "HISS": 3.68, "r²SCAN": 2.33}, "its_width_at_0_K_eV": {"HSE06": 0.75, "DD-r²SCAN": 0.8, "HISS": 0.8, "r²SCAN": 0.72}, "absorbed_light_that_frees_the_carrier_eV": {"HSE06": 6.62, "DD-r²SCAN": 7.7, "HISS": 7.36, "r²SCAN": 5.71}, "doubts_on_the_cross_section": "An attractive centre often captures much faster through its hydrogen-like states.", "direct_multiphonon_cross_section_at_300_K_cm²": {"HSE06": "under 1e-24", "DD-r²SCAN": "under 1e-24", "HISS": "under 1e-24", "r²SCAN": 5.5e-22}, "in_HSE06": {"coupling_eV_per_u½Å": 0.011, "coupling_taken_at": "C_i(0)", "Sommerfeld_factor_at_300_K": 15.0}}, "agreement_between_methods": {"the_level_lies": {"in the gap's upper half": "HSE06, DD-r²SCAN, HISS and r²SCAN"}, "the_lower_barrier_on_the_curves_is": {"the electron's": "HSE06, DD-r²SCAN, HISS and r²SCAN"}, "the_electron's_capture_is": {"inverted": "HSE06, DD-r²SCAN, HISS and r²SCAN"}, "the_hole's_capture_is": {"inverted": "HSE06, DD-r²SCAN, HISS and r²SCAN"}, "range_of_λ_among_the_hybrids_as_percent_of_its_mean": 5}, "atoms_in_HSE06": {"orbital_that_takes_the_carrier": "By Löwdin's projections at x = 0.5 and one k-point, which can make like atoms differ, it has 57% on C1 (mostly p) and 21% on O1 (mostly p), and 0% on the half of the atoms that is furthest from the defect.", "bonds_and_near_distances_that_change_most_Å_from_0_to_-1": ["Al4–C1 2.338 → 2.046", "O1–Al4 2.207 → 2.353", "Al5–O3 1.984 → 2.073", "O1–C1 1.292 → 1.372", "Al3–O2 1.851 → 1.931", "Al3–C1 2.316 → 2.237"], "columns": "atom | place at x = 0, in Å from the defect's middle | move to x = 1, in Å | moments at x = 0 and 1, in μB | Bader charges likewise", "nearest_atoms": ["C1 | 0.00 0.00 0.00 | 0.16 -0.02 0.20 | 0.00 0.42 | -0.34 -1.09", "O1 | 0.81 -0.75 0.67 | 0.09 -0.26 0.14 | 0.00 0.24 | -1.41 -1.37", "Al1 | -1.53 -0.21 1.12 | 0.07 0.00 0.01 | 0.00 0.04 | 2.55 2.54", "Al2 | 1.07 1.13 -1.21 | 0.02 -0.04 0.09 | 0.00 0.03 | 2.55 2.55", "Al3 | 1.25 -1.82 -0.69 | -0.05 0.03 -0.01 | 0.00 0.03 | 2.59 2.59", "Al4 | 1.14 1.19 1.65 | -0.11 0.01 -0.07 | 0.00 0.08 | 2.58 2.57", "O2 | 2.88 -1.81 0.19 | 0.06 0.00 -0.04 | 0.00 0.00 | -1.72 -1.72", "Al5 | 1.06 -1.61 3.22 | -0.01 0.04 -0.11 | 0.00 0.00 | 2.59 2.59", "O3 | 0.35 -2.88 4.57 | 0.00 0.01 -0.01 | 0.00 0.00 | -1.73 -1.72"]}, "curves_in_HSE06": {"columns": "x | Q in u½Å | the cell's energy in eV above its own minimum, of C_i(0) | of C_i(-1). Brackets mark a point that the curve leaves out, as one charge's electrons are changing their state there or before it, and a dash one that wasn't obtained.", "points": ["-1.33 | -3.08 | 2.601 | (6.163)", "-0.98 | -2.27 | 1.402 | 4.638", "-0.64 | -1.49 | 0.603 | 3.322", "-0.31 | -0.73 | 0.143 | 2.218", "0.00 | 0.00 | 0.000 | 1.341", "0.25 | 0.58 | 0.089 | 0.780", "0.50 | 1.16 | 0.352 | 0.357", "0.75 | 1.74 | 0.785 | 0.092", "1.00 | 2.32 | 1.380 | 0.000", "1.31 | 3.04 | 2.337 | 0.149", "1.62 | 3.76 | 3.519 | 0.610", "1.93 | 4.48 | 4.933 | 1.415", "2.24 | 5.21 | (6.622) | 2.621"]}, "repeats": {"HSE06_in_80_sites_at_one_k_point": {"level_above_valence_band_eV": 4.92, "distance_u½Å": 1.87, "relaxation_energies_eV": [1.74, 1.72], "barriers_eV": {"electron": 0.37, "hole": 1.84}, "sum_of_that_cell's_own_two_relaxation_energies_at_those_structures_eV": {"HSE06 in our DFT code": 2.413, "HSE06 in VASP 6.6.1, at 600 eV": 2.422, "the RPA on HSE06's orbitals, in our DFT code, for which one k-point is rough, above all in a narrow gap": 2.49}}, "HSE06_in_380_sites_at_one_k_point": {"level_above_valence_band_eV": 4.9, "distance_u½Å": 2.27, "relaxation_energies_eV": [1.76, 1.73], "barriers_eV": {"electron": 0.43, "hole": 2.03}, "cross_sections_at_300_K_cm²": {"electron": 1.4e-18, "hole": "under 1e-24"}}}, "host_crystal": {"primitive_cell_Å": ["-4.7596 0.0000 0.0000", "2.3798 -4.1219 0.0000", "-2.3798 1.3740 4.3321"], "supercell_matrix": [[-2, -3, -1], [0, 2, -1], [3, 0, -1]], "nearest_image_Å": 12.7, "means_over_directions_in_r²SCAN": {"optical_permittivity": 3.1, "static_permittivity": 10.1, "mean_longitudinal_optical_phonon_meV": 108}, "masses_of_one_band_and_valley_in_HSE06": {"electron": {"density_of_states": 0.38, "harmonic_mean": 0.38}, "hole": {"density_of_states": 2.1, "harmonic_mean": 0.9}}}, "notes_on_the_results": {"notes_with_values_in_HSE06_unless_they_name_another_method": ["At its own structure C_i(0) has a lower electronic state than the one whose values are given: by 0.03 eV in DD-r²SCAN (net spin 0 μB).", "At the other charge's structure C_i(0) has a lower electronic state than the one whose values are given: by 0.12 eV in HSE06 (net spin 0 μB), 0.21 eV in DD-r²SCAN (net spin 0 μB), 0.14 eV in HISS (net spin 0 μB) and 0.15 eV in r²SCAN (net spin 0 μB)."]}, "run_times": ["HSE06 relaxation and search for lower electronic states in our DFT code, 3 runs (191 atoms): 20 to 48 s each on one H200.", "HSE06 in our DFT code: both charges' relaxations, the points of both curves, and the searches for lower electronic states, 3 runs (81 to 381 atoms): 118 to 579 s each on one H200.", "HSE06 relaxation of the perfect supercell, and band edges in the primitive cell, in our DFT code, 3 runs (80 to 380 atoms): 9 to 22 s each on one H200.", "HSE06 electron–phonon couplings with the band edges in our DFT code, 2 runs (191 to 381 atoms): 117 to 355 s each on one H200.", "DD-r²SCAN in our DFT code: both charges' relaxations, the points of both curves, and the searches for lower electronic states (191 atoms): 467 s on one H100.", "DD-r²SCAN relaxation of the perfect supercell, and band edges in the primitive cell, in our DFT code (190 atoms): 14 s on one H200.", "HISS in our DFT code: both charges' relaxations, the points of both curves, and the searches for lower electronic states (191 atoms): 300 s on one H200.", "HISS relaxation of the perfect supercell, and band edges in the primitive cell, in our DFT code (190 atoms): 28 s on one H200.", "r²SCAN in our DFT code: both charges' relaxations, the points of both curves, and the searches for lower electronic states (191 atoms): 611 s on 32 vCPUs (AMD EPYC).", "r²SCAN relaxation of the perfect supercell, and band edges in the primitive cell, in our DFT code (190 atoms): 12 s on 32 vCPUs (AMD EPYC).", "two points in the RPA on HSE06's orbitals in our DFT code, in the small cell, 2 runs (81 atoms): 88 to 130 s each on one H200."]}